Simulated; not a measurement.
{"formula": "RbK2Cu3P2", "space_group": "R-3m", "property": "spin–orbit splittings at the band edges", "method": {"name": "r²SCAN with spin–orbit coupling", "program": "dft", "known_error": "In our tests on 11 semiconductors with no atom heavier than tellurium, r²SCAN's split-off energies were typically 5% under the measured ones (in Carrier and Wei, arXiv:cond-mat/0403409), while its gaps are usually too narrow, and its spin splittings have had only one test against measurement (Sakano et al., arXiv:1205.3005)."}, "notes": ["The bands, and so the gap, were made self-consistent with spin–orbit coupling, with no atom moved.", "The crystal has an inversion, which with time reversal keeps every level twofold, so no band's spins are split.", "Coordinates of k are in the reciprocal axes of the conventional cell.", "The remaining notes are on the crystal's structure and ground state.", "The gap in r²SCAN is typically 20 to 30% too narrow, by our tests."], "structure": {"cell": {"a": 5.714, "c": 20.111}, "sites": [["Rb", "3a", 0, 0, 0], ["K", "6c", 0, 0, 0.4089], ["Cu", "9d", 0.5, 0, 0.5], ["P", "6c", 0, 0, 0.2416]], "relaxed_in": "r²SCAN", "starting_structure": "a calculated one, made by putting other elements into a structure from the Materials Project or the Crystallography Open Database and relaxing it with the learned potential PET-OMat"}, "values": {"r²SCAN_gap_without_the_coupling_eV": 1.46, "r²SCAN_gap_with_the_coupling_eV": 1.45, "valence_top_at": "zone-boundary point k = (0, 0, 1.5)", "conduction_bottom_at": "zone-boundary point k = (0, 0.5, 1)", "valence_spin_splitting_meV": 0, "valence_spin_splitting_coefficient_α_eV_Å": 0, "conduction_spin_splitting_meV": 0, "conduction_spin_splitting_coefficient_α_eV_Å": 0}, "ground_state": {"method": "r²SCAN", "program": "dft", "energy_above_hull_meV_per_atom": 0, "magnetic_order": "none"}, "notes_on_the_results": {"notes": ["Without the coupling, neither edge is a threefold level that lies clear of the other bands, so no split-off energy is given."]}, "run_times": {"this_property": ["r²SCAN+SOC single point with band energies (8 atoms, 4×4×4 k-mesh, with a search for the band edges over many further k-points): 8 s on 16 vCPUs (AMD EPYC)."]}}